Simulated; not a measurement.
{"formula": "LiTl2CrCl6", "space_group": "P-3m1", "property": "orbital make-up of the electronic states", "method": {"name": "r²SCAN+U+rVV10 (U = 1 eV on Cr), with Löwdin's projections of the states", "program": "our DFT code", "known_error": "In our tests on eleven compounds of Cr to Ni, VASP's U, which acts on other orbitals than our DFT code's, gave the d states 1 to 9 points more of the valence edge, in one made the lowest empty state another band's, and moved the d states' centre up by up to 0.4 eV and the anion's p down by up to 0.6 in the five where those were compared, while another choice of orbitals often changes a share by 10 to 60% of itself."}, "notes": ["Our DFT code projects the states on free atoms' orbitals, made orthogonal by Löwdin's method, and our own script averages over energy, so counts and shares are approximate.", "A shell's centre is the mean energy of the middle 80% of its filled states, over all its element's atoms, and its marks are the means around their 10% and 90% points. Its count includes its share of the bonds, so a formally empty shell has one too.", "Energies are from the valence-band top, and states are counted down to −17 eV. A shell may have gaps between its marks, so its centre is a mean and needn't be a level. Weight in a distant band can pull a mark far out, and the centre too.", "The U lowers the filled states of the shell that it acts on and raises the empty ones, so these figures depend on its size.", "The shares of the highest filled and the lowest empty state are means over any states that are degenerate with them. Those within 0.3 eV can differ, since a flatter band nearby can outweigh that state.", "The rest of the states lies in shells that aren't named, such as most elements' outer s, or in no orbital, as between the atoms. Most metals' empty p shells aren't projected on, so their neighbours' counts and shares take in part of that weight.", "These states are calculated without spin–orbit coupling, which would split Tl 6p.", "The remaining notes are on the crystal's structure and ground state.", "In our tests on five chlorides and bromides, the gap in r²SCAN with a U was up to 1.5 eV too narrow.", "r²SCAN+U+rVV10 can choose the wrong magnetic order, or give one to a crystal that really has none."], "values": {"filled_shells": {"Tl 6s": {"electrons_per_atom": 2.0, "centre_eV": -2.74, "lower_mark_eV": -4.3, "upper_mark_eV": -0.4}, "Tl 6p": {"electrons_per_atom": 0.7, "centre_eV": null, "lower_mark_eV": null, "upper_mark_eV": -0.7}, "Cr 3d": {"electrons_per_atom": 4.5, "centre_eV": -1.98, "lower_mark_eV": -4.9, "upper_mark_eV": -0.2}, "Cl 3p": {"electrons_per_atom": 5.5, "centre_eV": -1.76, "lower_mark_eV": -3.6, "upper_mark_eV": -0.5}}, "shares_within_0.3_eV_of_the_valence_band_top_percent": {"Cl 3p": 58, "Cr 3d": 27, "Tl 6s": 12, "Tl 6p": 2, "the rest": 1}, "shares_within_0.3_eV_of_the_conduction_band_bottom_percent": {"Cr 3d": 60, "Cl 3p": 31, "Tl 6p": 3, "the rest": 6}, "shares_of_the_highest_filled_state_percent": {"Cl 3p": 55, "Cr 3d": 28, "Tl 6s": 15, "Tl 6p": 1, "the rest": 1}, "shares_of_the_lowest_empty_state_percent": {"Cr 3d": 61, "Cl 3p": 27, "Tl 6p": 4, "the rest": 7}}, "structure": {"cell": {"a": 6.809, "c": 5.917}, "sites": [["Li", "1a", 0, 0, 0], ["Tl", "2d", "1/3", "2/3", 0.2791], ["Cr", "1b", 0, 0, 0.5], ["Cl", "6i", 0.162, 0.838, 0.7322]], "relaxed_in": "r²SCAN+U+rVV10 (U = 1 eV on Cr)", "starting_structure": "a calculated one, made by putting other elements into a structure from the Materials Project or the Crystallography Open Database and relaxing it with the learned potential PET-OMat"}, "ground_state": {"method": "r²SCAN+U+rVV10", "program": "our DFT code", "energy_above_hull_meV_per_atom": 0, "magnetic_order": "antiferromagnetic"}, "notes_on_the_results": {"notes": ["Part of Tl 6p lies far down, among the s bands, which pull its lower mark down to −14.3 eV, and can pull its centre too, which comes out at −4.69 eV, so neither is given as a value."]}, "run_times": {"this_property": ["Our DFT code, r²SCAN+U+rVV10 single point with density of states (20 atoms, 5×5×5 k-mesh, 10×10×10 k-mesh for the density of states, spin-polarised): 5.5 min on 16 vCPUs (Intel Xeon)."]}}